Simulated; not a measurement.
{"step": "Ir(MeCp)(cod)* → Ir(cyclo[CCH2CH2CHCHCH2CH2CH])(MeCp)* + H*", "abbreviations": {"MeCp": "methylcyclopentadienyl, C6H7", "cod": "1,5-cyclooctadiene, C8H12"}, "face": "Ir(100)", "about": "Part of a network of reactions for the thermal atomic layer deposition of Ir on itself. The slab was cut from the crystal at rev-vdW-DF2's lattice (a = 3.859 Å), and is 7.7 Å thick, with its lowest 60% of atoms held. In rev-vdW-DF2 its surface energy is 22% above that of the lowest face that was tried, (111). In rev-vdW-DF2's tests of this slab with Cl, CO and an adatom, a finer k-mesh than the energies' moved an energy of adsorption by up to 0.009 eV (0.5%), a wider cell (where the site was the same) by 0.02 eV (0.9%), and more held layers by 0.06 eV (3.3%), where the percentages are of those energies' mean size. This face is as it was cut. A real clean Ir(100) takes on a denser, nearly hexagonal top layer, which many adsorbates undo, and which wasn't calculated.", "method": "Plane-wave PAW DFT in our DFT code. rev-vdW-DF2 made the structures and vibrations, from starts that learned potentials proposed, and r²SCAN+rVV10, optB88-vdW and RPBE are single points on those structures. optB88-vdW is close kin to rev-vdW-DF2, so their agreement shows little, and RPBE has no dispersion, so it binds large fragments too weakly. A star marks what is adsorbed. Each fragment is alone in its cell on a clean face, where a film that grows is crowded and rough. Energies are electronic, with no zero-point energy unless they say so. The slab is Ir125, with its lowest 75 atoms held, in a cell of 1.86 nm² by 27.5 Å, with a dipole correction. Its k-mesh is 2×2 shifted for structures and 3×3 shifted for energies, which are extrapolated from a Gaussian smearing of 0.2 eV. Each energy had a search for lower electronic states. rev-vdW-DF2's also tested for a magnet, and the other methods have spin only where it found one. Wavenumbers are with the slab held still, so by the reduced mass the stretch of a bond to one of its atoms is too low, by up to about half where that atom is much the lighter. Reactants and products are each at their lowest found, and apart, from runs that aren't among those timed here. For a metal complex that any cycle doses, a whole silane, H2, O2, O3 and N2O, that is only among the forms in which it lands from the gas. Free molecules and solids were relaxed in rev-vdW-DF2 too, in cells and meshes of their own, and each method has one cutoff for them and the slab. Atoms count as bonded within 1.22 times the sum of their covalent radii plus 0.1 Å, and hollows of different stacking aren't told apart.", "search": "The learned potential PET-MAD began 18 scans and 40 guesses with the bonds half made, and refined the lowest, which it also tried at 24 other places. Another learned potential climbed from 32 copies of the lowest tops. DFT tried 3 of the lowest paths, and a lower one may exist. Moves between sites and conformers are taken to be faster than the step. One calculator jumped between all these structures, which is the likely cause of any warning on its trajectory's energy.", "known_errors": ["Against 15 barriers of small molecules on Ru, Rh, Ir and NiAl, derived from measurements (three are those of functionals that match molecular beams, one of them RPBE), the mean absolute error was 0.41 eV (46% of the mean size) in rev-vdW-DF2, 0.50 (55%) in r²SCAN+rVV10, 0.35 (39%) in optB88-vdW and 0.16 (18%) in RPBE. On average rev-vdW-DF2 put the 7 from the gas 0.56 eV (77%) too low, the 5 splittings on the surface 0.29 eV (31%) too low and the 3 recombinations 0.28 eV (22%) too high. In rev-vdW-DF2, 29 differences between them of over 0.2 eV (0.87 on average) were 58% off, and 86% had the right sign. So rev-vdW-DF2 missed our pass mark (0.2 eV and 25%, with differences under 50% off and 85% right in sign). RPBE met it. Trends between faces are barely tested. No measured case had a halogen, a precursor or a large ligand, or was on Mo or a silicide.", "In all 26 whole reactions that were checked against tabulated enthalpies (of metal halides, carbonyls and RuO₄), all four methods put the way from the gaseous precursor to the film too far uphill, by a mean 1.6 to 1.9 eV a molecule (47% to 57% of the mean size). Their spread doesn't show this error, and how it's shared among the steps is unknown.", "A random 162 steps were searched again on PET-MAD alone, about three times as hard and from another seed. In rev-vdW-DF2 its top was over 0.1 eV lower (about 14% of a typical barrier) in 24, and that much higher in 11. Only 10 of the lower ones were converged saddles that lead to the products, and those were at most 0.5 eV lower.", "As a test of the program alone, VASP made r²SCAN+rVV10 single points on the same structures for 1099 steps of smaller fragments without spin. Its barriers differed from our DFT code's by a mean 0.004 eV (0.6% of their mean size), and by at most 0.03."], "outcome": "The top is a saddle that was converged on DFT's forces, with a negative curvature along its mode. DFT relaxations from its two sides gave the structures before and after it. Those could stop at 0.05 eV/Å, so either may be a shelf and no true minimum.", "top_above_the_reactants_eV": {"rev-vdW-DF2": 0.65, "r²SCAN+rVV10": 0.58, "optB88-vdW": 0.67, "RPBE": 0.94, "range": "0.36 eV, 51% of their mean size (0.09 eV without RPBE)"}, "top_above_the_free_molecule_eV": {"rev-vdW-DF2": -1.06, "r²SCAN+rVV10": -1.52, "optB88-vdW": -1.05, "RPBE": 1.04, "range": "2.56 eV, 219% of their mean size (0.47 eV without RPBE)", "signs": "differ, but only by RPBE's"}, "reaction_energy_eV": {"rev-vdW-DF2": -3.46, "r²SCAN+rVV10": -3.86, "optB88-vdW": -3.24, "RPBE": -2.0, "range": "1.86 eV, 59% of their mean size (0.62 eV without RPBE)", "signs": "agree"}, "rates": {"about": "By transition-state theory, at kT/h over the highest in free energy of the top and the two sides, with no tunnelling, diffusion or count of equivalent paths. Where two fragments meet, a constant is per site, and is to be multiplied by both coverages. The adsorbate's atoms vibrate harmonically on a rigid slab, with imaginary modes and those under 50 cm⁻¹ raised to that, which understates the entropy of what is loosely bound.", "°C": [200, 300, 400], "forward": {"rev-vdW-DF2_zero_point_change_to_the_top_eV": -0.2, "rev-vdW-DF2_prefactor_over_the_top_at_300_°C_per_s": "8.9e+12", "log10_rate_constant_per_s": {"rev-vdW-DF2": [8.1, 9.0, 9.6], "r²SCAN+rVV10": [8.7, 9.5, 10.1], "optB88-vdW": [7.9, 8.8, 9.5], "RPBE": [5.0, 6.4, 7.5], "range": [3.7, 3.1, 2.6], "range_without_RPBE": [0.8, 0.7, 0.6]}}, "backward": {"rev-vdW-DF2_zero_point_change_to_the_top_eV": -0.05, "rev-vdW-DF2_prefactor_over_the_top_at_300_°C_per_s": "9.9e+14", "log10_rate_constant_per_s": {"rev-vdW-DF2": [-28.3, -20.7, -15.3], "r²SCAN+rVV10": [-32.0, -23.7, -17.8], "optB88-vdW": [-26.2, -18.9, -13.8], "RPBE": [-15.8, -10.3, -6.5], "range": [16.2, 13.4, 11.3], "range_without_RPBE": [5.8, 4.8, 4.0]}}, "from_the_gas": {"about": "Of an ideal gas that is trapped at every collision, and then either leaves or takes this step, on 15 sites a nm².", "collisions_per_site_and_s_at_10_Pa": [4100.0, 3800.0, 3500.0], "log10_chance_per_collision": {"rev-vdW-DF2": [0.0, 0.0, 0.0], "r²SCAN+rVV10": [0.0, 0.0, 0.0], "optB88-vdW": [0.0, 0.0, 0.0], "RPBE": [-14.3, -12.6, -11.3], "range": [14.3, 12.6, 11.3], "range_without_RPBE": [0.0, 0.0, 0.0]}}}, "in_rev-vdW-DF2": {"apart": {"Ir(MeCp)(cod)*": "C to 1 Ir (×3)", "Ir(cyclo[CCH2CH2CHCHCH2CH2CH])(MeCp)*": "Ir to 4 Ir; C to 1 Ir (×5)", "H*": "H to 2 Ir"}, "along_the_path": {"before": {"eV_against_the_top_on_the_structures_mesh": -0.35, "parting_C15–H16_Å": 1.13, "bonded": "C to 1 Ir"}, "top": {"eV_against_the_top_on_the_structures_mesh": 0.0, "parting_C15–H16_Å": 1.56, "bonded": "C to 1 Ir (×2); H to 1 Ir"}, "after": {"eV_against_the_top_on_the_structures_mesh": -0.42, "parting_C15–H16_Å": 2.36, "bonded": "C to 1 Ir (×2); H to 2 Ir; H to 1 Ir"}}, "at_the_top": {"bonds_to_the_slab_Å": {"C15–Ir(s)": [2.23], "H16–Ir(s)": [1.69], "C17–Ir(s)": [2.43]}, "own_bonds_Å": {"Ir1–C6": 2.25, "C2–C6": 1.49, "Ir1–C7": 2.17, "C6–C7": 1.45, "Ir1–C9": 2.26, "C7–C9": 1.45, "Ir1–C11": 2.33, "C9–C11": 1.42, "Ir1–C13": 2.3, "C6–C13": 1.43, "C11–C13": 1.43, "Ir1–C15": 2.15, "Ir1–C17": 2.19, "C15–C17": 1.46, "C17–H18": 1.15, "C17–C19": 1.53, "C19–C22": 1.53, "Ir1–C25": 2.12, "C22–C25": 1.51, "Ir1–C27": 2.14, "C25–C27": 1.44, "C27–C29": 1.52, "C15–C32": 1.51, "C29–C32": 1.53}, "bader_charge_e": 0.32, "bader_charges_e": {"Ir1": 0.57, "C2": 0.05, "C6": -0.06, "C7": -0.12, "C9": -0.09, "C11": -0.08, "C13": -0.12, "C15": -0.22, "C17": -0.22, "C19": 0.05, "C22": 0.06, "C25": -0.08, "C27": -0.08, "C29": 0.05, "C32": 0.05}, "work_function_eV": {"clean": 5.81, "with_it": 4.35}, "d_band_centre_of_the_bonded_atoms_when_clean_eV": -2.03, "largest_move_of_a_slab_atom_Å": 0.13, "wavenumbers_cm-1": "930i 27 31 36 41 69 87 119 133 162 171 182 197 200 255 276 283 298 319 336 341 373 397 458 484 494 518 553 565 582 611 664 681 764 797 800 810 818 827 831 845 869 877 894 897 911 936 963 973 990 997 1003 1016 1021 1041 1048 1066 1125 1135 1163 1176 1195 1207 1210 1219 1267 1275 1293 1300 1317 1318 1327 1346 1358 1369 1376 1413 1422 1429 1431 1441 1456 1456 1694 2391 2439 2900 2923 2937 2957 2959 2969 2976 2989 2990 2994 3004 3018 3021 3101 3115 3149", "structure_Å": "Ir1 0.00 0.00 3.84; C2 -1.27 -3.03 4.51; H3 -0.98 -3.47 3.54; H4 -0.47 -3.25 5.24; H5 -2.18 -3.55 4.85; C6 -1.51 -1.57 4.39; C7 -1.38 -0.55 5.41; H8 -1.03 -0.73 6.43; C9 -1.87 0.70 4.90; H10 -1.92 1.65 5.44; C11 -2.26 0.49 3.55; H12 -2.65 1.23 2.85; C13 -2.03 -0.89 3.24; H14 -2.27 -1.37 2.28; C15 1.40 -0.39 2.25; H16 0.19 -1.04 1.50; C17 1.28 1.05 2.40; H18 0.38 1.59 1.91; C19 2.34 1.94 3.05; H20 3.34 1.52 2.84; H21 2.33 2.93 2.56; C22 2.08 2.12 4.56; H23 1.46 3.02 4.70; H24 3.03 2.31 5.09; C25 1.35 0.95 5.17; H26 0.84 1.19 6.11; C27 1.75 -0.42 5.00; H28 1.48 -1.11 5.80; C29 2.98 -0.82 4.21; H30 3.45 -1.70 4.67; H31 3.73 -0.02 4.23; C32 2.59 -1.17 2.76; H33 3.49 -1.00 2.09; H34 2.36 -2.24 2.68; Ir(s) 1.18 -1.03 0.13; Ir(s) 1.19 1.72 0.07"}}, "notes": ["Ir(MeCp)(cod)* is taken as it lands from the gas, with no full bond from its Ir to the slab. A form with one may be much lower, and may be the one in which it lands on another face.", "Whatever has over nine atoms other than H is in a wider cell than the rest. Each energy is taken against its own cell's clean slab."], "doubts": ["Some of these results are doubtful; see the notes after them."], "notes_on_the_results": {"doubts": ["Ir(cyclo[CCH2CH2CHCHCH2CH2CH])(MeCp)* has a ring that lies on the slab, and holds its Ir by only one carbon, so it's well on the way to splitting."]}, "run_times": ["a search for a fragment's poses with the learned potential PET-MAD (159 atoms): 2,670 s on 16 vCPUs (Intel Xeon).", "a search for a step's saddles with the learned potential PET-MAD (159 atoms): 4,490 s on 16 vCPUs (Intel Xeon).", "rev-vdW-DF2 search for a saddle and its ends in our DFT code, with the learned potential PET-MAD choosing the steps, 2 runs (159 atoms): 1,745 to 4,772 s each on 16 vCPUs (AMD EPYC, Intel Xeon).", "rev-vdW-DF2 relaxation of a slab in our DFT code (125 atoms): 186 s on 16 vCPUs (Intel Xeon).", "a run of our DFT code that needed more memory, 2 runs (125 to 159 atoms): 268 to 365 s each on 16 vCPUs (AMD EPYC, Intel Xeon).", "rev-vdW-DF2 single point on a slab in our DFT code, with a search for lower electronic states, 2 runs (125 to 159 atoms): 425 to 1,316 s each on 32 vCPUs (AMD EPYC, Intel Xeon).", "r²SCAN+rVV10 single point on a slab in our DFT code, with a search for lower electronic states, 2 runs (125 to 159 atoms): 524 to 701 s each on 16 vCPUs (AMD EPYC).", "optB88-vdW single point on a slab in our DFT code, with a search for lower electronic states, 2 runs (125 to 159 atoms): 178 to 344 s each on 16 vCPUs (AMD EPYC, Intel Xeon).", "RPBE single point on a slab in our DFT code, with a search for lower electronic states, 2 runs (125 to 159 atoms): 165 to 200 s each on 16 vCPUs (AMD EPYC).", "rev-vdW-DF2 single point on a slab in our DFT code, with a search for lower electronic states (125 atoms): 92 s on 16 vCPUs (AMD EPYC).", "searches for saddles and their ends with a learned potential, and not DFT (159 atoms): 18 s on one shared H100.", "rev-vdW-DF2 force constants of an adsorbate by finite differences in our DFT code, 6 runs (159 atoms): 1,878 to 5,850 s each on 16 vCPUs (AMD EPYC, Intel Xeon)."]}